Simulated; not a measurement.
{"formula": "ThPt2Si2", "space_group": "P4/nmm", "property": "optical response and colour of a metal", "method": {"name": "r²SCAN", "program": "dft", "known_error": "In our tests on 21 metals, its reflectance near 633 nm missed the measured one by 4 percentage points in the median, but by 19 to 28 in copper, TiN and AuAl₂, and in an earlier test by 38 in VN."}, "notes": ["The spectrum is that of independent particles, without local fields or spin–orbit coupling. The free electrons' damping isn't calculated, but taken as 0.1 eV. The transitions between bands are smeared by 0.1 eV, and their lifetimes, which would smooth peaks and dips, are left out.", "A reflectance is a flat surface's at normal incidence, and the colour is that of its mirror reflection in daylight. They and ε are means over polarisations. The film is free-standing and has that mean ε, and the sunlight is AM1.5G. The sphere is far smaller than the wavelength, and a value for a range is a mean over photon energy.", "The lowest plasmon is taken as the first energy at which ε₁ rises through zero with an ε₂ under 2, or under 5 if that zero is sharp. The strongest peak of energy loss can lie far higher. Over 8 eV ε₁ often grazes zero, so the plasmon can be many eV wide, and another zero could have counted. Its energy hasn't been tested against measurement."], "structure": {"origin_choice": 2, "cell": {"a": 4.277, "c": 9.801}, "sites": [["Th", "2c", 0.25, 0.25, 0.2499], ["Pt", "2a", 0.75, 0.25, 0], ["Pt", "2c", 0.25, 0.25, 0.6189], ["Si", "2b", 0.75, 0.25, 0.5], ["Si", "2c", 0.25, 0.25, 0.8684]], "relaxed_in": "r²SCAN", "starting_structure": "a calculated one from the Materials Project"}, "values": {"unscreened_plasma_energy_of_free_electrons_eV": 4.09, "least_unscreened_plasma_energy_over_polarisations_eV": 2.35, "polarisation_of_plasmon_and_onset": "across c", "lowest_plasmon_eV": 17.76, "interband_onset_eV": null, "reflectance_percent": {"450 nm": 44, "550 nm": 48, "633 nm": 49, "650 nm": 48}, "permittivity_at_633_nm": {"ε1": 6.0, "ε2": 19}, "interband_ε2": {"0.5 eV": 39, "0.75 eV": 27, "1 eV": 20, "1.25 eV": 15, "1.5 eV": 15, "2 eV": 18, "3 eV": 15, "5 eV": 10}, "colour_CIELAB": {"L*": 74, "a*": 0, "b*": 3, "C*": 3}, "sunlight_absorbed_by_an_opaque_piece_percent": 49, "daylight_through_a_10_nm_film_percent": 27, "width_of_hyperbolic_range_eV": 0.0, "absorption_of_a_small_sphere_in_water_um2_per_um3": {"400 to 700 nm": 14, "700 to 1350 nm": 7.0}, "mean_interband_ε2_from_800_to_2500_nm": 21}, "ground_state": {"method": "r²SCAN", "program": "dft", "energy_above_hull_meV_per_atom": 0, "magnetic_order": "none"}, "notes_on_the_results": {"notes": ["The free electrons' plasma energy is 4.09 eV (4.7 across c and 2.3 along c). The plasmon is given for light polarised across c, where the crystal conducts best. That polarisation's ε₁ first rises through zero at 1.32 eV, but with an ε₂ of 14 that is too damped to count as a plasmon. The lowest zero that is sharp, or has little loss, is the plasmon at 17.76 eV.", "Up to 8 eV, the mean ε₂ of the transitions between bands has local peaks of 19 at 2.0 eV and 12 at 4.6 eV. For light polarised across c, the ε₂ of the transitions between bands is already over 1 at 0.3 eV, the lowest energy that is looked at, so no onset is given. A clear window, in which it stays under 1 just above the plasmon, is looked for only where the plasmon lies under 5 eV.", "At 633 nm, depending on the polarisation, it reflects 47% across c and 51% along c, a contrast of 4 points.", "Between 0.5 and 5 eV, a small sphere of it in water absorbs with its most prominent peak at 3.64 eV, where its cross-section for each volume is 33 μm² per μm³ and ε is 1.3 + 8.2i for the polarisation that absorbs most. By 5 eV that cross-section has risen further, to 41. The sphere's plasmon needs ε₁ near −3.5 and a small ε₂.", "From 6.08 eV to 7.30 eV, ε₁ is negative for one polarisation and positive for another, and that is the widest of several such stretches. But to count as hyperbolic it has to be larger in size than ε₂ in both, and no such range is 0.05 eV wide. Within that stretch it comes nearest at 6.59 eV, where ε is 1.5 + 8.4i across c and −1.5 + 8.8i along c."]}, "run_times": {"this_property": ["r²SCAN single point with independent-particle optics (10 atoms, 300 k-points, 97 empty bands): 44 min on 4 vCPUs (AMD EPYC)."]}}